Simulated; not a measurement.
{"formula": "Hf2Fe3Pt", "space_group": "P6_3/mmc", "property": "relaxed structure and formation energy", "method": {"name": "r²SCAN", "program": "dft", "known_error": "On magnetic metals in our tests, it missed measured formation enthalpies by 0.08 eV per atom and volumes by 2% on average. Its competing phases and elements may have used any of our builds. Put on one zero, their energies agreed within 0.13 meV per atom in nine of ten, but about one magnetic run in fifty ended in another state."}, "notes": ["A learned potential took the relaxation's first steps, and DFT finished it. No distortion of lower symmetry was looked for, except any that an order of spins or orbitals brings, so the crystal may be unstable against one.", "The values with spin–orbit coupling rest on a further run, with no atom moved and the spins started along c. All the others leave it out.", "The hull is built from a list of measured and predicted phases of these elements, in the same method. Most of those were relaxed by a learned potential and then loosely by DFT, which in a few left the potential's cell as it was.", "In our tests the cohesive energies of 22 transition metals missed by 0.4 eV per atom on average, and a compound carries its elements' errors in proportion.", "The states at the Fermi level are averaged over about 0.1 eV.", "The formation energy is relative to hcp Hf, ferromagnetic bcc Fe and fcc Pt.", "Our list of phases has no other structure of this formula, so none was compared.", "r²SCAN puts the magnetic metals Cr, Fe and Co too low in energy beside many of their compounds, so one that has been made can seem unstable, most of all where that element is among its competing phases. In our tests, the formation energies of CoSb, Co₂P, Zr₂Co, HfCo₂, FeGe, FeSi and Cr₃Si lay about 0.1 to 0.2 eV per atom above measured ones, but those of Pt's alloys with Cr or Fe (CrPt₃, FePt, FePt₃ and Fe₃Pt) lay about as far below.", "r²SCAN can give a metal moments that are too large, or that the real one lacks, and can choose the wrong order."], "values": {"formation_energy_eV_per_atom": -0.452, "energy_above_hull_meV_per_atom": 84, "cohesive_energy_eV_per_atom": 5.85, "band_gap_eV": 0.0, "states_at_fermi_level_per_eV_per_atom": 0.34, "unenhanced_sommerfeld_coefficient_mJ_per_K2_per_mol_of_atoms": 0.81, "density_g_per_cm3": 13.11, "volume_Å3_per_atom": 15.19, "magnetic_order": "antiferromagnetic", "kind_of_order_is_decided_in_this_method": true, "net_moment_μB_per_formula_unit": 0.0, "formation_energy_with_spin_orbit_eV_per_atom": -0.46, "band_gap_with_spin_orbit_eV": 0.0, "states_at_fermi_level_with_spin_orbit_per_eV_per_atom": 0.38, "dimensions_of_bonding": 3, "is_polar": false, "nearest_neighbours_Å": {"Fe–Fe": 2.39, "Fe–Pt": 2.58, "Hf–Pt": 2.94}, "neighbours": {"Hf": "3 Pt at 2.94 Å, 9 Fe (6 at 2.95 and 3 at 2.98 Å) and 4 Hf (3 at 3.09 and 1 at 3.11 Å)", "Fe": "4 Fe (2 at 2.39 and 2 at 2.62 Å), 2 Pt at 2.58 Å and 6 Hf (4 at 2.95 and 2 at 2.98 Å) [icosahedron]", "Pt": "6 Fe at 2.58 Å and 6 Hf at 2.94 Å [icosahedron]"}, "lowest_mixture_of_other_formulas": [{"formula": "HfFe2", "space_group": "Fd-3m", "share_of_atoms": 0.333, "formation_energy_eV_per_atom": -0.256, "structure_is_from": "the Materials Project"}, {"formula": "HfFe5", "space_group": "F-43m", "share_of_atoms": 0.333, "formation_energy_eV_per_atom": -0.133, "structure_is_by_analogy": true}, {"formula": "HfPt", "space_group": "Cmcm", "share_of_atoms": 0.333, "formation_energy_eV_per_atom": -1.221, "structure_is_from": "the Materials Project"}], "energy_above_that_mixture_meV_per_atom": 84}, "structure": {"cell": {"a": 5.012, "c": 8.379}, "sites": [["Hf", "4f", "1/3", "2/3", 0.0646], ["Fe", "6h", 0.8255, 0.651, 0.25], ["Pt", "2a", 0, 0, 0]], "relaxed_in": "r²SCAN", "before_relaxation": {"source": "a calculated one from the Alexandria database", "space_group": "P6_3/mmc", "cell": {"a": 4.937, "c": 8.496}, "sites": [["Hf", "4f", "1/3", "2/3", 0.0714], ["Fe", "6h", 0.8269, 0.6538, 0.25], ["Pt", "2a", 0, 0, 0]]}}, "run_times": {"relaxation_and_ground_state": ["The learned potential PET-OMat, first guess at the structure, which DFT may not use (12 atoms): 8 s on 4 vCPUs (AMD EPYC).", "r²SCAN single point, 2 runs (12 atoms, spin-polarised): 42 s (75 k-points) and 67 s (320 k-points, light settings) on 4 vCPUs (Intel Xeon).", "r²SCAN relaxation, 3 runs (12 atoms, 320 k-points, spin-polarised): from 35 s (7 steps) to 91 s (8 steps) on 16 vCPUs (Intel Xeon), summing to 2.8 min.", "r²SCAN single point, 4 runs (12 atoms, light settings): from 18 s (320 k-points) to 43 s (320 k-points, spin-polarised) on 4 vCPUs (Intel Xeon), summing to 2.1 min.", "r²SCAN single point, 13 runs (spin-polarised): from 24 s (12 atoms, 600 k-points) to 69 s (24 atoms, 160 k-points, light settings) on 16 vCPUs, summing to 9.4 min.", "r²SCAN single point with band energies (12 atoms, 600 k-points, bands at 125 k-points, spin-polarised): 93 s on 16 vCPUs (Intel Xeon).", "r²SCAN single point with density of states (12 atoms, 144 k-points, 1,152-point k-mesh for the density of states, spin-polarised): 39 s on 16 vCPUs (Intel Xeon).", "r²SCAN+SOC single point with density of states (12 atoms, 144 k-points, 1,152-point k-mesh for the density of states): 73 s on 16 vCPUs (Intel Xeon).", "Together these used 4.4 vCPU-hours."]}}